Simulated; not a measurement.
{"formula": "Sr3Au4Sb2", "space_group": "C2/m", "property": "electric field gradients and quadrupole couplings", "method": {"name": "r²SCAN+rVV10", "program": "dft", "known_error": "These runs use's own PAW data, which differ from the ground state's."}, "notes": ["The gradients are for atoms at rest. Vzz is the tensor's principal value of largest size. A coupling is the size of eQVzz/h, for the isotope's tabulated quadrupole moment Q (Stone, IAEA, INDC(NDS)-0833, 2021). A site's number counts its element's sites in the structure's order.", "Spin–orbit coupling is left out, which can move the gradients at and beside Au and Sb. In our tests it moved some heavy elements' by next to nothing, and Bi's in Bi₂Se₃ by over half."], "caution": "Some of these results are doubtful; see the notes after them.", "values": {"sites": {"Sr1": {"Vzz_1e21_V_per_m2": 1.35, "asymmetry": 0.49, "isotope": "87Sr", "quadrupole_coupling_size_MHz": 9.95, "highest_NQR_line_MHz": 1.63}, "Sr2": {"Vzz_1e21_V_per_m2": -1.36, "asymmetry": 0.2, "isotope": "87Sr", "quadrupole_coupling_size_MHz": 10.1, "highest_NQR_line_MHz": 1.67}, "Au1": {"Vzz_1e21_V_per_m2": 42.2, "asymmetry": 0.0, "Vzz_axis": "at 90° to its shortest bond (to Sb)", "isotope": "197Au", "quadrupole_coupling_size_MHz": 558, "highest_NQR_line_MHz": 279}, "Au2": {"Vzz_1e21_V_per_m2": 37.9, "asymmetry": 0.21, "Vzz_axis": "at 90° to its shortest bond (to Au)", "isotope": "197Au", "quadrupole_coupling_size_MHz": 501, "highest_NQR_line_MHz": 253}, "Sb": {"Vzz_1e21_V_per_m2": -21.0, "asymmetry": 0.35, "isotope": "121Sb", "quadrupole_coupling_size_MHz": 275, "highest_NQR_line_MHz": 80.8}}}, "structure": {"cell": {"a": 11.693, "b": 4.676, "c": 9.249, "beta": 108.3}, "sites": [["Sr", "2a", 0, 0, 0], ["Sr", "4i", 0.337, 0, 0.3307], ["Au", "4i", 0.0552, 0, 0.3901], ["Au", "4i", 0.2776, 0, 0.9434], ["Sb", "4i", 0.3884, 0, 0.7201]], "relaxed_in": "r²SCAN+rVV10", "starting_structure": "a calculated one from the Alexandria database"}, "ground_state": {"method": "r²SCAN+rVV10", "program": "dft", "energy_above_hull_meV_per_atom": 33, "magnetic_order": "none"}, "notes_on_the_results": {"notes": ["By Löwdin's projections in the DFT code, Au1's d orbitals hold 9.69 electrons, and dxy + dx²−y² − (dxz + dyz)/2 − dz² is −0.06, with z along the axis of Vzz; Au2's d orbitals hold 9.71 electrons, and dxy + dx²−y² − (dxz + dyz)/2 − dz² is −0.04, with z along the axis of Vzz. These counts move charge from anions to cations, so they compare only between sites with like neighbours, and to about 0.03 electron. A positive imbalance makes Vzz more positive, but uneven p orbitals, which aren't counted, often outweigh it.", "The gradient at Au1 and Au2 is less sure than the known error says. Those of linear gold(I) were 11 to 38% too small, and those of square-planar gold(III) up to 1.9 mm/s off, most of all where the measured one is near zero.", "At Sr1, Sr2 and Sb, a coarser mesh of k-points may change the gradient by up to a quarter, or by 0.04 × 10²¹ V/m² where it is small."]}, "run_times": {"this_property": ["r²SCAN+rVV10 single point with electric field gradients (9 atoms, 1,728 k-points): 41 s on 16 vCPUs (Intel Xeon).", "r²SCAN+rVV10 single point with electric field gradients on a coarser k-mesh as a check (9 atoms, 768 k-points): 3.3 min on 4 vCPUs (Intel Xeon).", "r²SCAN+rVV10 single point (9 atoms, 450 k-points): 23 s on 16 vCPUs (AMD EPYC).", "Together these used 30 vCPU-minutes."]}}